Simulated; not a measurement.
{"formula": "InGaSn2S5", "space_group": "Cmc2_1", "property": "refractive index and optical absorption", "method": {"name": "r²SCAN+rVV10 by independent particles, moved to HSE06's gap, without excitons, local fields, phonons or spin–orbit coupling", "program": "dft", "known_error": "In our tests on 54 crystals with direct gaps over 1.2 eV, it missed the refractive index measured below the gap by 3% on average, while Abbe numbers were about a quarter too high, and absorption near the edge was often only half the measured."}, "notes": ["Local fields would lower the index and the absorption most for light polarised perpendicular to its layers. In our tests on four layered semiconductors, that index less the one within the layers was 0.2 to 0.6 too high, so a large birefringence may be half the real one, and a small one many times too small or of the wrong sign.", "The onsets share the error of HSE06's gap. In our tests on 150 semiconductors to which it gave 1 to 4 eV, HSE06 missed the measured gap by 0.3 eV on average, and was up to about 1 eV too narrow in ionic ones.", "Coordinates of k are in the reciprocal axes of the conventional cell."], "caution": "Some of these results are doubtful; see the notes after them.", "structure": {"cell": {"a": 3.765, "b": 17.27, "c": 12.643}, "sites": [["In", "4a", 0, 0.1982, 0], ["Ga", "4a", 0, 0.4501, 0.4009], ["Sn", "4a", 0, 0.127, 0.2977], ["Sn", "4a", 0, 0.1377, 0.6431], ["S", "4a", 0, 0.0384, 0.0069], ["S", "4a", 0, 0.2939, 0.646], ["S", "4a", 0, 0.3201, 0.3589], ["S", "4a", 0, 0.3484, 0.997], ["S", "4a", 0, 0.479, 0.7529]], "relaxed_in": "r²SCAN+rVV10", "starting_structure": "a calculated one from the Alexandria database"}, "values": {"refractive_index_at_long_wavelengths": 3.02, "electronic_permittivity": 9.11, "refractive_index_at_589_nm": 3.69, "refractive_index_at_589_nm_by_polarisation": {"along a": 3.67, "along b": 3.31, "along c": 4.05}, "birefringence_at_long_wavelengths": 0.165, "birefringence_at_589_nm": 0.739, "abbe_number": null, "onset_of_direct_absorption_at_1_per_μm_eV": 2.01, "onset_above_band_gap_eV": 0.77, "onset_of_direct_absorption_at_10_per_μm_eV": 2.31, "direct_absorption_at_589_nm_per_μm": 2.2, "efficiency_of_an_ideal_solar_cell_0.5_μm_thick_by_direct_absorption_percent": 15.1}, "ground_state": {"method": "r²SCAN+rVV10", "program": "dft", "energy_above_hull_meV_per_atom": 18, "magnetic_order": "none"}, "notes_on_the_results": {"notes": ["Every transition is moved up by 0.35 eV, which makes the least direct gap 1.65 eV, as in HSE06. The band gap in HSE06 is 1.24 eV, and without phonons nothing is absorbed between the two.", "The transition across r²SCAN+rVV10's least direct gap, at a point near k = (0, 0.67, 0), is weak: its Kane energy 2|p|²/m is 0.03 eV, as a mean over polarisations (0.00 along a, 0.02 along b and 0.08 along c). The first transition at that point whose mean Kane energy is 1 eV or more lies 0.54 eV higher.", "Direct absorption that is under 1 per μm, but can still matter in a thick piece, begins at the least direct gap of 1.65 eV.", "Some polarisation reaches 1 per μm at 1.75 eV, and at 2.25 eV all of them do, a spread of 0.51 eV. By axis, it is first reached at 2.25 eV along a, 1.75 eV along b and 1.98 eV along c. In between, the strongest absorption falls back to 1.3 per μm, at 1.90 eV.", "Up to 9 eV, the mean ε₂, smoothed, has a peak of 12 at 4.8 eV.", "Light of 589 nm lies above the direct gap, so the index there is the real part of a complex one, which we haven't tested and which can change fast with the wavelength. The mean index rises by 0.2347 from 656 to 486 nm, for an Abbe number of 11.5, which doesn't count, since the crystal absorbs at or near those wavelengths.", "Sunlight (AM1.5G) offers 37.9 mA/cm² above the band gap of 1.24 eV, of which a film 500 nm thick on a mirror, with no reflection at its front, absorbs 17.7 by direct transitions. With only the radiative loss of a perfect absorber with that gap, a film's efficiency would be 15.1%. With so indirect a gap a real film also absorbs with a phonon's help, as silicon does, and could be far more efficient.", "Spin–orbit coupling, which is left out, narrows the band gap by 0.06 eV, but hardly changes the least direct one.", "The remaining notes are on the crystal's structure and ground state.", "At its size, the gap in r²SCAN+rVV10 is typically 20 to 40% too narrow, by our tests, and can be under half the real one."]}, "run_times": {"this_property": ["HSE06 single point with band energies (18 atoms, 81 k-points, bands at 7 k-points): 74 s on 32 vCPUs (AMD EPYC).", "r²SCAN+rVV10 single point with independent-particle optics (18 atoms, 80 k-points, 77 empty bands): 20 min on 4 vCPUs (AMD EPYC).", "r²SCAN+rVV10 single point with independent-particle optics (18 atoms, 80 k-points, 1 k-point for the optics, 27 empty bands): 32 s on 16 vCPUs (AMD EPYC).", "Together these used 2.2 vCPU-hours."]}}